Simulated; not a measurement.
{"formula": "Y2Rh3Al9", "space_group": "C2/c", "property": "orbital make-up of the electronic states", "method": {"name": "r²SCAN, with Löwdin's projections of the states", "program": "our DFT code", "known_error": "In our tests on 61 crystals, our DFT code and VASP agreed within 0.05 eV on a centre and 1 point on a share nine times in ten, but another choice of orbitals often changes a share by 10 to 60% of itself, and typically moves a centre by 0.1 eV, or by 0.3 for an early metal's d and 0.7 for a metal's p."}, "notes": ["Our DFT code projects the states on free atoms' orbitals, made orthogonal by Löwdin's method, and our own script averages over energy, so counts and shares are approximate.", "A shell's centre is the mean energy of the middle 80% of its filled states, over all its element's atoms, and its marks are the means around their 10% and 90% points. Its count includes its share of the bonds, so a formally empty shell has one too.", "Energies are from the Fermi level, and states are counted down to −12 eV, or −17 for Y 4d and Al 3p. A shell may have gaps between its marks, so its centre is a mean and needn't be a level. Weight in a distant band can pull a mark far out, and the centre too.", "Densities of states are of both spins, and are converged to about 5%, except beside narrow peaks and in dips. Those at the Fermi level are averaged over about 0.1 eV, so beside a steep edge they take in its tail.", "The rest of the states lies in shells that aren't named, such as most elements' outer s, or in no orbital, as between the atoms. Most metals' empty p shells aren't projected on, so their neighbours' counts and shares take in part of that weight.", "The d shell of Y is wide enough to take in part of the neighbours' states, so its weight in the filled states and at the Fermi level can be too high."], "structure": {"cell": {"a": 13.083, "b": 7.504, "c": 10.407, "beta": 114.76}, "sites": [["Y", "8f", 0.1691, 0.0834, 0.2494], ["Rh", "4c", 0.25, 0.25, 0], ["Rh", "8f", 0.0859, 0.242, 0.5005], ["Al", "4e", 0, 0.3699, 0.25], ["Al", "8f", 0.0591, 0.0839, 0.926], ["Al", "8f", 0.0997, 0.4155, 0.0507], ["Al", "8f", 0.104, 0.3156, 0.7476], ["Al", "8f", 0.2251, 0.417, 0.4293]], "relaxed_in": "r²SCAN", "starting_structure": "a calculated one from the Alexandria database"}, "values": {"filled_shells": {"Y 4d": {"electrons_per_atom": 2.4, "centre_eV": -2.23, "lower_mark_eV": -5.8, "upper_mark_eV": -0.3}, "Rh 4d": {"electrons_per_atom": 8.5, "centre_eV": -2.98, "lower_mark_eV": -4.7, "upper_mark_eV": -1.4}, "Al 3p": {"electrons_per_atom": 2.1, "centre_eV": -3.35, "lower_mark_eV": -7.3, "upper_mark_eV": -0.7}}, "states_at_the_fermi_level_per_eV_per_atom": 0.33, "mean_states_per_eV_per_atom_in_ranges_from_the_fermi_level": {"−1.5 to 0 eV": 0.53, "−0.3 to 0 eV": 0.39, "0 to 0.3 eV": 0.25, "0 to 1.5 eV": 0.18}, "shares_at_the_fermi_level_percent": {"Al 3p": 43, "Y 4d": 28, "Rh 4d": 19, "the rest": 10}, "states_at_the_fermi_level_per_eV_per_atom_of_its_element": {"Y 4d": 0.64, "Rh 4d": 0.28, "Al 3p": 0.22}}, "ground_state": {"method": "r²SCAN", "program": "our DFT code", "energy_above_hull_meV_per_atom": 0, "magnetic_order": "none"}, "notes_on_the_results": {"notes": ["Within 1.5 eV of the Fermi level the density of states, per eV and atom and averaged over about 0.1 eV, is highest (0.64) at −1.40 eV. Within 1.5 eV of the Fermi level it is lowest (0.036) at +1.10 eV."]}, "run_times": {"this_property": ["Our DFT code, r²SCAN single point with density of states (28 atoms, 6×6×6 k-mesh, 11×11×11 k-mesh for the density of states): 5.4 min on 16 vCPUs (Intel Xeon)."]}}